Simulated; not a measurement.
{"formula": "Bi2Cu2ScO4Se2", "space_group": "I4/mmm", "property": "relaxed structure and formation energy", "method": {"name": "r²SCAN+rVV10", "program": "dft", "known_error": "On layered crystals in our tests, it missed measured formation enthalpies by 0.08 eV per atom and volumes by 1.9% on average. Its competing phases and elements may have used any of our builds. Put on one zero, their energies agreed within 0.13 meV per atom in nine of ten, but about one magnetic run in fifty ended in another state."}, "notes": ["A learned potential took the relaxation's first steps, and DFT finished it. No distortion of lower symmetry was looked for, except any that an order of spins or orbitals brings, so the crystal may be unstable against one.", "The values with spin–orbit coupling rest on a further run, with no atom moved. All the others leave it out. In our tests on four compounds of Pb, formation energies lay 0.12 eV per atom below measured enthalpies on average without the coupling, and 0.03 below with it.", "The hull is built from a list of measured and predicted phases of these elements, in the same method. Most of those were relaxed by a learned potential and then loosely by DFT, which in a few left the potential's cell as it was.", "In our tests the cohesive energies of 22 transition metals missed by 0.4 eV per atom on average, and a compound carries its elements' errors in proportion.", "Without spin–orbit coupling, which lowers free atoms of Tl, Pb, Bi and Po, the cohesive energy is too high.", "The states at the Fermi level are averaged over about 0.1 eV.", "Our list of phases has no other structure of this formula, so none was compared.", "r²SCAN binds monovalent Cu in oxides too weakly against divalent Cu and the metal, by about 0.1 eV for each Cu atom in our test against measurement. So it makes Cu₂O unstable against CuO and Cu, though the real one is stable."], "values": {"formation_energy_eV_per_atom": -1.505, "energy_above_hull_meV_per_atom": 8, "cohesive_energy_eV_per_atom": 4.63, "band_gap_eV": 0.0, "states_at_fermi_level_per_eV_per_atom": 0.19, "unenhanced_sommerfeld_coefficient_mJ_per_K2_per_mol_of_atoms": 0.44, "density_g_per_cm3": 7.75, "volume_Å3_per_atom": 15.83, "magnetic_order": "none", "formation_energy_with_spin_orbit_eV_per_atom": -1.431, "band_gap_with_spin_orbit_eV": 0.0, "states_at_fermi_level_with_spin_orbit_per_eV_per_atom": 0.19, "dimensions_of_bonding": 3, "is_polar": false, "nearest_neighbours_Å": {"Bi–O": 2.21, "Sc–O": 2.27, "Cu–Se": 2.43}, "neighbours": {"Bi": "4 O at 2.21 Å and 4 Se at 3.44 Å", "Cu": "4 Se at 2.43 Å and 4 Cu at 2.66 Å [CuSe₄ tetrahedron, angles 102 to 114°]", "Sc": "8 O at 2.27 Å [ScO₈ cube]", "O": "2 Bi at 2.21 Å and 2 Sc at 2.27 Å", "Se": "4 Cu at 2.43 Å and 4 Bi at 3.44 Å"}, "shortest_distances_of_other_pairs_Å": {"Bi–Sc": 3.6, "Bi–Bi": 3.77, "Sc–Sc": 3.77}, "lowest_mixture_of_other_formulas": [{"formula": "BiCuOSe", "space_group": "P4/nmm", "share_of_atoms": 0.582, "formation_energy_eV_per_atom": -0.765, "structure_is_from": "the Materials Project"}, {"formula": "Sc2O3", "space_group": "Ia-3", "share_of_atoms": 0.227, "formation_energy_eV_per_atom": -3.914, "structure_is_from": "the Materials Project"}, {"formula": "Bi2O2(SeO3)", "space_group": "Aem2", "share_of_atoms": 0.073, "formation_energy_eV_per_atom": -1.257, "structure_is_from": "the Materials Project"}, {"formula": "Bi2CuO4", "space_group": "P4/ncc", "share_of_atoms": 0.064, "formation_energy_eV_per_atom": -1.215, "structure_is_from": "the Materials Project"}, {"formula": "CuSe", "space_group": "P-3m1", "share_of_atoms": 0.054, "formation_energy_eV_per_atom": -0.189, "structure_is_from": "our own calculations"}], "energy_above_that_mixture_meV_per_atom": 8}, "structure": {"cell": {"a": 3.767, "c": 24.535}, "sites": [["Bi", "4e", 0, 0, 0.4014], ["Cu", "4d", 0, 0.5, 0.25], ["Sc", "2a", 0, 0, 0], ["O", "8g", 0, 0.5, 0.0517], ["Se", "4e", 0, 0, 0.1873]], "relaxed_in": "r²SCAN+rVV10", "before_relaxation": {"source": "a calculated one from the Alexandria database", "space_group": "I4/mmm", "cell": {"a": 3.815, "c": 24.953}, "sites": [["Bi", "4e", 0, 0, 0.4018], ["Cu", "4d", 0, 0.5, 0.25], ["Sc", "2a", 0, 0, 0], ["O", "8g", 0, 0.5, 0.0513], ["Se", "4e", 0, 0, 0.1875]]}}, "notes_on_the_results": {"notes": ["Through its 4 O and 4 Se, Bi shares faces with 4 Bi, edges with 4 Cu and 4 Sc, and corners with 4 Bi and 8 Cu. Through its 4 Se, Cu shares edges with 4 Bi and 4 Cu, and corners with 8 Bi and 4 Cu (Cu–Se–Cu 102°). Through its 8 O, Sc shares edges with 8 Bi and 4 Sc.", "The strongest bonds, judged by their lengths, form layers, but the longer bonds between those, of which the shortest is Bi–Se at 3.44 Å, add up to enough for the network to count as three-dimensional. They wouldn't if all were about 0.1 Å longer, so calling it three-dimensional says little about how firmly the layers hold.", "The formation energy is relative to rhombohedral Bi, fcc Cu, hcp Sc (ferromagnetic in r²SCAN+rVV10, unlike the real metal; the moments lower that metal by about 40 meV per Sc atom), O₂ molecules and trigonal Se.", "No lower state came from starting with parallel or opposed spins.", "Its Fermi level lies about 0.3 eV below a gap of about 0.9 eV, with 1 hole between them for every 11 atoms."]}, "run_times": {"relaxation_and_ground_state": ["The learned potential PET-MAD, first guess at the structure, which DFT may not use (11 atoms): 16 s on 4 vCPUs (Intel Xeon).", "r²SCAN+rVV10 single point, 6 runs (11 atoms): from 10 s (200 k-points, light settings) to 14 s (200 k-points, spin-polarised, light settings) on 4 vCPUs (AMD EPYC), summing to 71 s.", "r²SCAN+rVV10 single point, 3 runs (22 atoms, 100 k-points, spin-polarised, light settings): 15 to 16 s each on 16 vCPUs (AMD EPYC), summing to 46 s.", "r²SCAN+rVV10 relaxation, 2 runs (11 atoms): 11 s (200 k-points, 6 steps) and 12 s (484 k-points, 4 steps) on 16 vCPUs (AMD EPYC).", "r²SCAN+rVV10 single point with band energies (11 atoms, 256 k-points, bands at 152 k-points): 7 s on 16 vCPUs (AMD EPYC).", "r²SCAN+rVV10 single point with density of states (11 atoms, 144 k-points, 1,152-point k-mesh for the density of states): 12 s on 16 vCPUs (AMD EPYC).", "r²SCAN+rVV10+SOC single point with density of states (11 atoms, 144 k-points, 1,152-point k-mesh for the density of states): 28 s on 16 vCPUs (AMD EPYC).", "Together these used 37 vCPU-minutes."]}}